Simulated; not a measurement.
{"formula": "Sc3Ga5O12", "space_group": "Ia-3d", "property": "point defect", "of": {"defect": "Sm on Sc's site"}, "method": {"name": "r²SCAN supercell at one k-point, searched from several starting structures in PBEsol, corrected for its size, and set against HSE06's band edges, with the 4f electrons of Sm held in the core, as many as Sm³⁺ has", "program": "VASP 6.6.1, with our DFT code for the band edges and the permittivity, and pydefect 0.10.1 for the correction", "known_error": "This sort of defect wasn't checked systematically, but donors' levels deeper than 0.1 eV were 0.4 eV from measured ones on average, and anion vacancies' 0.6 eV; any level at which the 4f shell of Sm gains or loses an electron is missing, and so is any charge that needs one; formation energies were 0.5 eV off for Schottky and Frenkel pairs, nearly all in halides, and a like calculation of neutral oxygen vacancies was 0.8 eV off."}, "notes": ["The 4f electrons of Sm are held in the core, so any band edge, level or trapping that they would bring is left out.", "An electron that might trap itself beside it wasn't sought. Only the nearest neighbours are listed, so longer bonds may be left out. HSE06 often makes so wide a gap too narrow, by a few tenths of an eV or, in the widest, by over 2 eV, so levels may lie further from one edge or both than is given, and one just inside the true gap may be missed. The edges' error also passes into the formation energies of charged states, and of those with a shallow or localised carrier.", "The remaining notes are on the crystal's structure and ground state.", "The gap in r²SCAN is typically 20 to 30% too narrow, by our tests."], "caution": "Some of these results are doubtful; see the notes after them.", "structure": {"cell": {"a": 11.95}, "sites": [["Sc", "24c", 0.125, 0, 0.25], ["Ga", "16a", 0, 0, 0], ["Ga", "24d", 0.375, 0, 0.25], ["O", "96h", 0.0242, 0.0596, 0.6519]], "relaxed_in": "r²SCAN", "starting_structure": "a calculated one from the Alexandria database"}, "values": {"host_band_gap_eV": 5.45, "stable_charges": [0], "transition_levels": [], "formation_energy_with_fermi_level_at_valence_band_top_eV": {"0": -0.01}, "formation_energy_with_fermi_level_in_mid_gap_eV": -0.01, "growth_for_these_energies": {"favours_the_defect": "most", "chemical_potentials_from_elements_at_0_K_eV": {"Sm": -4.84, "Sc": -4.61}, "in_equilibrium_with": ["the phases into which the crystal would decompose, in its place", "solid Ga₂O₃ from the Materials Project", "solid ScGaO₃ from the Materials Project", "solid Sm₃Ga₅O₁₂ from the Materials Project"]}}, "ground_state": {"method": "r²SCAN", "program": "our DFT code", "energy_above_hull_meV_per_atom": 51, "magnetic_order": "none"}, "notes_on_the_results": {"notes": ["Charges from +2 to −2 were calculated, in a supercell of 80 atoms whose images lie 10.3 Å apart. There, at one mean-value k-point, away from Γ, VASP relaxed 17 defect structures with PBEsol, and then, with r²SCAN, the best at each charge that the defect held. A relaxation stops, often at its first step in the second functional, once it is predicted to gain under 4 meV more in the first or 8 meV in the second, and that gain is counted. One that runs out of steps may have up to 50 meV left. The size correction (after Kumagai and Oba) uses a static permittivity of 21.", "Aligned by the mean electrostatic potential, HSE06's valence-band top lies 0.73 eV below r²SCAN's, and its conduction-band bottom 0.48 eV above r²SCAN's, whose gap is 4.23 eV with the supercell's settings. Unless it is said below, a deep level stays put while those edges move, so its depth changes by that edge's shift.", "At a charge of 0, it has 8 O at 2.38 to 2.41 Å, where Sc had 8 O at 2.25 to 2.32 Å. At a charge of +1 the defect has the localised hole. It is shared by two O, which close from 2.70 to 2.42 Å and hold 46% and 28% of its orbital.", "These energies put the crystal 51 meV per atom above its competing phases of other formulas, so it is taken as level with them, which narrows the chemical potentials' range or fixes them.", "The following capture's numbers are only for information, and aren't settled, since the energy of one of its two charges isn't. At a charge of +1 the defect can capture an electron from the conduction-band bottom, which frees 5.06 eV. The atoms then move, by 2.4 amu^½ Å in mass-weighted distance, and give 1.18 eV to phonons, so the emission peaks at 3.88 eV. Of that relaxation, 0.37 eV is the correction for the cell's size, mostly for the ions' polarisation beyond it. The motion and its forces are only those within the cell. By the forces that set off that motion, the phonons' mean energy is 53 meV, and so the Huang–Rhys factor is 22. That makes the band 0.59 eV wide at half its height in the cold, and 0.67 eV at 300 K. The two states' parabolas cross 3.2 eV up, which is the classical barrier to capture without light. Any error in HSE06's gap passes into these energies.", "A hole traps itself beside it by 0.38 eV, and in the perfect crystal by 0.66 eV, so the defect hardly binds it, and the energy and levels at a charge of +1 aren't counted.", "These numbers aren't settled, and are only for information. With the Fermi level at the valence-band top, the formation energy came out at 0.64 eV at a charge of +2 and −0.39 eV at +1. A localised carrier's energy is from an orbital of the distorted cell without it, and moves with its band edge from r²SCAN to HSE06. Counted from the valence-band top, the runs put the level (+1/0) at 0.38 eV.", "O₂ is taken as no richer than at 1000 K and 1 bar, and all else is at 0 K. No growth is in equilibrium with so unstable a crystal. Its own atoms' chemical potentials are on average 0.05 eV higher than those that are used, and one element's may be many times that, which would shift the formation energies, but not the levels."]}, "run_times": {"this_property": ["Our DFT code, r²SCAN single point (80 atoms, 3×3×3 k-mesh): 19 s on 4 vCPUs (Intel Xeon 6975P-C).", "Our DFT code, HSE06 single point (80 atoms, 2×2×2 k-mesh): 4.2 min on 16 vCPUs (Intel Xeon).", "Our DFT code, r²SCAN single point with band energies (80 atoms, 3×3×3 k-mesh, bands at 4 k-points): 25 s on 4 vCPUs (Intel Xeon 6975P-C).", "Our DFT code, r²SCAN DFPT Γ-point phonons, permittivity and Born charges with their ground state (80 atoms, 3×3×3 k-mesh, further k-points of its own for the field's response): 11 s on one H100 GPU.", "pydefect, finite-size charge corrections, 17 runs: 2 to 3 s each on 4 vCPUs (AMD EPYC), summing to 40 s.", "Its runs, timed or not, include those on the perfect crystal, and any on an element, but not those behind its hull of competing phases."]}}